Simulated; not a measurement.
{"formula": "NaSn2Sb2", "space_group": "R-3m", "property": "plasma frequency and Fermi velocity", "method": {"name": "r²SCAN+rVV10", "program": "The DFT code and BoltzTraP2 26.3.1", "known_error": "In our tests on 28 metals, its plasma frequencies missed the measured ones by 13% in the median and were mostly too high, most of all in the magnets Fe and FeSn, at 1.7 and 2.6 times the measured."}, "notes": ["BoltzTraP2 interpolated the bands from 144 irreducible k-points. The sums over the Fermi surface are at 300 K, without spin–orbit coupling. The plasma frequency is Drude's, unscreened. All electrons are taken to have one mean free path λ, which isn't calculated. Correlations that make electrons heavier are left out."], "caution": "The crystal's structure or ground state is in some doubt; see the notes after the results.", "values": {"plasma_frequency_eV": 2.99, "rms_fermi_velocity_1e5_m_per_s": 4.71, "resistivity_times_mean_free_path_1e-16_ohm_m2": 28.3, "lowest_plasma_frequency_eV": 2.46, "highest_plasma_frequency_eV": 3.22, "resistivity_times_mean_free_path_along_best_axis_1e-16_ohm_m2": 26.0, "resistivity_times_mean_free_path_along_worst_axis_1e-16_ohm_m2": 34.3}, "structure": {"cell": {"a": 4.28, "c": 28.565}, "sites": [["Na", "3a", 0, 0, 0], ["Sn", "6c", 0, 0, 0.2067], ["Sb", "6c", 0, 0, 0.4081]], "relaxed_in": "r²SCAN+rVV10", "starting_structure": "a calculated one, made by putting other elements into a structure from the Materials Project or the Crystallography Open Database and relaxing it with the learned potential PET-OMat"}, "ground_state": {"method": "r²SCAN+rVV10", "program": "dft", "energy_above_hull_meV_per_atom": 6, "magnetic_order": "none"}, "notes_on_the_results": {"notes": ["The plasma frequency is 3.22 eV in the ab plane and 2.46 along c, with a root mean square of 2.99. On their own k-mesh, these sums have 0.47 states per eV and atom at the Fermi level.", "The resistivity times λ is 26.0 × 10⁻¹⁶ Ω m² in the ab plane and 34.3 along c, with a harmonic mean of 28.3.", "The remaining notes are on the crystal's structure and ground state.", "The crystal lies 6 meV per atom above another structure of this formula, one from our own calculations in space group R-3m too but with its atoms arranged differently."]}, "run_times": {"this_property": ["r²SCAN+rVV10 single point with band energies, 2 runs (5 atoms, 392 k-points): 7 s (bands at 66 k-points) and 8 s (bands at 144 k-points) on 4 vCPUs (AMD EPYC).", "r²SCAN+rVV10 single point with band energies (5 atoms, 392 k-points, bands at 320 k-points): 6 s on 16 vCPUs (AMD EPYC).", "BoltzTraP2, band interpolation and Boltzmann transport, 2 runs (5 atoms, 6 bands): 3 s (66 irreducible k-points) and 4 s (144 irreducible k-points) on 4 vCPUs (AMD EPYC).", "Together these used 3.1 vCPU-minutes."]}}